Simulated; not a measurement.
{"formula": "SiTe", "space_group": "Cmc2_1", "property": "band gap", "method": {"name": "HSE06, without phonons or spin–orbit coupling, but for the values that name the coupling", "program": "dft"}, "notes": ["HSE06's band edges were sought on its k-mesh, at points where the ground state's bands lie at or near their edges, and where its own levels pointed to a narrower gap. So a place that symmetry doesn't fix is usually taken from those bands, and is only rough.", "The change that spin–orbit coupling makes to the gap is from HSE06 made self-consistent with it.", "In our tests on 16 gaps under 4 eV, HSE06 with the coupling was 0.2 eV narrower than measured on average, and it can be 1 eV narrower in an ionic crystal.", "Coordinates of k are in the reciprocal axes of the conventional cell."], "structure": {"cell": {"a": 3.839, "b": 14.69, "c": 4.066}, "sites": [["Si", "4a", 0, 0.0414, 0], ["Te", "4a", 0, 0.3496, 0.3936]], "relaxed_in": "r²SCAN+rVV10", "starting_structure": "a calculated one from the Alexandria database"}, "values": {"band_gap_eV": 0.99, "gap_type": "indirect", "valence_top_at": "near k = (0.13, 1, 0.07)", "conduction_bottom_at": "zone-boundary point k = (0.5, 0.5, 0)", "least_direct_gap_eV": 1.08, "least_direct_gap_at": "zone-boundary point k = (0.5, 0.5, 0)", "band_gap_with_spin_orbit_eV": 0.92, "least_direct_gap_with_spin_orbit_eV": 1.08}, "measured": ["Measured on SiTe (amorphous): optical gap 1.24 eV (mobility edge to mobility edge transition, pump-probe reflectivity)."], "ground_state": {"method": "r²SCAN+rVV10", "program": "dft", "energy_above_hull_meV_per_atom": 58, "band_gap_eV": 0.66, "band_gap_with_spin_orbit_eV": 0.6, "magnetic_order": "none"}, "notes_on_the_results": {"notes": ["The remaining notes are on the crystal's structure and ground state.", "The crystal's relaxation began in space group P2_1 with 4 atoms in the primitive cell, and ended within 0.03 Å of the higher symmetry of space group Cmc2_1."], "on_the_method": {"known_error": "In our tests on 27 semiconductors to which it gave under 1 eV, HSE06 missed the measured gap by 0.2 eV on average."}}, "run_times": {"this_property": ["HSE06 single point with band energies, 2 runs (4 atoms): 7 s (36 k-points, bands at 3 k-points) and 17 s (189 k-points, bands at 7 k-points) on 16 vCPUs (AMD EPYC).", "HSE06+SOC single point with band energies (4 atoms, 36 k-points, bands at 3 k-points): 33 s on 16 vCPUs (AMD EPYC).", "Together these used 15 vCPU-minutes."]}}